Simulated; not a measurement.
{"formula": "NaBa3TaO6", "space_group": "R-3c", "property": "electric field gradients and quadrupole couplings", "method": {"name": "r²SCAN", "program": "dft", "known_error": "In our tests on 74 crystals, 83 quadrupole couplings of various elements lay typically 10% from the measured ones, and within 25% four times in five, though small ones can be far off."}, "notes": ["The gradients are for atoms at rest. Vzz is the tensor's principal value of largest size. A coupling is the size of eQVzz/h, for the isotope's tabulated quadrupole moment Q (Stone, IAEA, INDC(NDS)-0833, 2021).", "Spin–orbit coupling is left out, which can move the gradients at and beside Ta. In our tests it moved some heavy elements' by next to nothing, and Bi's in Bi₂Se₃ by over half.", "The remaining notes are on the crystal's structure and ground state.", "In a wide-gap oxide of Ti, V, Nb, Ta, Mo or W, the gap in r²SCAN is typically 0 to 15% below the measured edge of absorption, by our tests."], "structure": {"cell": {"a": 10.296, "c": 11.936}, "sites": [["Na", "6a", 0, 0, 0.25], ["Ba", "18e", 0.3513, 0, 0.25], ["Ta", "6b", 0, 0, 0], ["O", "36f", 0.0202, 0.1683, 0.4021]], "relaxed_in": "r²SCAN", "starting_structure": "a calculated one from the Materials Project"}, "values": {"sites": {"Na": {"Vzz_1e21_V_per_m2": -1.69, "asymmetry": 0.0, "Vzz_axis": "along c", "isotope": "23Na", "quadrupole_coupling_size_MHz": 4.25, "highest_NQR_line_MHz": 2.12}, "Ba": {"Vzz_1e21_V_per_m2": -12.4, "asymmetry": 0.59, "isotope": "137Ba", "quadrupole_coupling_size_MHz": 70.8, "highest_NQR_line_MHz": 37.4}, "Ta": {"Vzz_1e21_V_per_m2": -0.7, "asymmetry": 0.0, "isotope": "181Ta", "quadrupole_coupling_size_MHz": 53.5, "highest_NQR_line_MHz": 11.5}, "O": {"Vzz_1e21_V_per_m2": -0.55, "asymmetry": 0.75, "isotope": "17O", "quadrupole_coupling_size_MHz": 0.339, "highest_NQR_line_MHz": 0.094}}}, "ground_state": {"method": "r²SCAN", "program": "dft", "energy_above_hull_meV_per_atom": 0, "magnetic_order": "none"}, "run_times": {"this_property": ["r²SCAN single point with electric field gradients (22 atoms, 112 k-points): 17 s on 4 vCPUs (AMD EPYC)."]}}